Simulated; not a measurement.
{"property": "XPS core-level shifts at a defect", "host": "monoclinic ZrO₂", "formula": "ZrO2", "space_group": "P2_1/c", "defect": "Ge on a site of Zr next to Ti on a site of Zr", "symbol": "Ge_Zr–Ti_Zr(-2)", "charge": -2, "series": ["Core-level shifts of Ge in monoclinic ZrO₂", "Core-level shifts of Ti in monoclinic ZrO₂", "Core-level shifts of the host's atoms around a guest on a site of Zr next to Ti on a site of Zr in monoclinic ZrO₂"], "method": "Every value is calculated by DFT, and not measured, in the plane-wave PAW program VASP 6.6.1. The cell has 144 sites, on a lattice from r²SCAN in our DFT code, with one mean-value k-point, a cutoff of 410 eV, a finer grid for the density than usual and the PAW files Ge_d_GW, O, Ti_sv and Zr_sv. The start is the lowest state of this charge in an earlier search of many sites, shapes and spins, in r²SCAN and HSE06. Its relaxation is in the meta-GGA r²SCAN, as a closed shell. That state's bonds, charges and core levels are used to choose at most three atoms, within 5.5 Å of the defect. On that structure, r²SCAN, the screened hybrid HSE06 and the GGA PBEsol give each one's binding energy as the difference of two total energies (ΔSCF), without and with a whole core hole. Its electron leaves the cell, the valence electrons relax, and the atoms and the other core electrons are held. The hole has no spin, and there is no spin–orbit coupling. Such an energy holds a constant of the PAW file, so only its shift is given, from a reference in the same supercell. Our own code aligns each cell with the perfect one by its far atoms' core levels, and takes out the potential of a charged defect's images, as Kumagai and Oba's point charges (Phys. Rev. B 89, 195205) in the crystal's calculated static permittivity. Bader charges are from critic2, with the smooth valence density summed in the whole density's basins, so they can differ from all-electron ones. The warm-ups start from neutral atoms' density, which in a charged cell draws a harmless warning from VASP's mixer (BRMIX).", "definitions": "A positive shift is to a higher binding energy. It's that between two peaks of one sample, with one Fermi level, in the limit of few defects. A defect that moves the Fermi level also moves all the peaks together, which isn't counted. A charged defect's own potential is counted, with no screening by free carriers or by a nearby defect of the other sign. The initial-state part is from the Kohn–Sham core level in the ground state, and the screening part is the rest, which is negative where the electrons screen the hole better than at the reference. The final state is the one that an SCF with a closed shell reached, and there are no satellites, widths or intensities. Few atoms lie beside a dilute defect, so a shift doesn't show that its peak could be seen. A small v is a vacancy.", "lab_check": "This method missed its lab check, whose mark was a mean miss of 25%. On 36 shifts of a host's atom with one or two known bonds changed, r²SCAN's mean miss was 0.63 eV, or 56% of the measured shifts' mean size (59% in HSE06 and 52% in PBEsol). Of the 34 that were measured at 0.3 eV or more, it gave 33 the right sign and 1 almost no shift, but it gave the smaller shift of Si–H in silicon the wrong sign. All are lines of O, C, Si, Ge or As, so no metal's line was checked, and none was measured at a lone defect in a bulk crystal. They are of the same bond at a surface, at an interface or in a film, where its strain, screening and charge differ. Our shift was too large in 13 of the 14 where our defect was charged (mostly O–H), and too small in 15 of the 22 where it was neutral. On 6 shifts between two forms of a guest, mostly in heavily doped or implanted samples, r²SCAN's mean miss was 2.55 eV (89%), with every sign right. Most of that miss is from two shifts in SiO₂ between forms of opposite charge, which it made about 2.5 times too large.", "known_error": "In our tests in r²SCAN, a cell about twice as large moved 35 shifts at 16 charged defects by a mean 0.02 eV (1.5% of their mean size) and at most 0.08, and 12 shifts at 6 neutral ones by a mean 0.04 eV (6%) and at most 0.15, at a deep defect in silicon. A cutoff of 600 eV with harder PAW files for the light elements moved 20 shifts by a mean 0.01 eV (0.7%). Like atoms' core levels in the perfect cells differ by up to 0.04 eV, and mostly by under 0.01, so a shift of under 0.1 eV means little. Searching 61 defects again, with three times the random moves, found a lower state at 7 of their 183 stable charges (4%).", "lines": [{"line": "Ge 2p", "atom": "Ge1", "which": "the defect's own Ge", "neighbours_in_r²SCAN": "3 O at 1.92 to 2.02 Å", "Bader_charge_in_r²SCAN_e": 1.45, "against": "the line of Ge_Zr(0) in the same crystal", "shift_eV": {"r²SCAN": -2.05, "HSE06": -2.14, "PBEsol": -1.85}, "agreement_between_methods": "The three methods agree on the sign. They span 0.29 eV, or 14% of their mean size.", "parts_in_r²SCAN_eV": {"initial_state": -2.0, "screening": -0.05}, "alignment_and_images_included_in_r²SCAN_eV": -0.32, "reference_sites_in_r²SCAN": [{"neighbours": "6 O at 1.86 to 2.18 Å", "Bader_charge_e": 2.47}]}, {"line": "Ti 2p", "atom": "Ti2", "which": "the defect's own Ti", "neighbours_in_r²SCAN": "7 O at 1.85 to 2.37 Å", "Bader_charge_in_r²SCAN_e": 2.29, "against": "the line of Ti_Zr(0) in the same crystal", "note": "With the hole the far atoms feel only part of the charge that they do of a hole in the perfect crystal (65% in r²SCAN, 52% in HSE06 and 69% in PBEsol). So some charge may have fallen towards that hole, or another final state may lie close by, and this shift is less sure.", "shift_eV": {"r²SCAN": -1.1, "HSE06": -1.22, "PBEsol": -1.0}, "agreement_between_methods": "The three methods agree on the sign. They span 0.22 eV, or 20% of their mean size.", "parts_in_r²SCAN_eV": {"initial_state": -0.64, "screening": -0.46}, "alignment_and_images_included_in_r²SCAN_eV": -0.37, "reference_sites_in_r²SCAN": [{"neighbours": "7 O at 1.88 to 2.33 Å", "Bader_charge_e": 2.32}]}, {"line": "O 1s", "atom": "O3", "which": "the O whose bonds the defect changes most, or one of several such, which is on or near a site of its own, 1.9 Å from the nearest part of the defect", "neighbours_in_r²SCAN": "1 Ti at 1.85 Å, 1 Ge at 2.02 Å and 1 Zr at 2.18 Å", "Bader_charge_in_r²SCAN_e": -1.2, "against": "the line of O on the same kind of site in the perfect crystal", "shift_eV": {"r²SCAN": -0.35, "HSE06": -0.37, "PBEsol": -0.34}, "shift_from_the_mean_line_of_all_its_sites_eV": {"r²SCAN": -0.57, "HSE06": -0.62, "PBEsol": -0.56}, "agreement_between_methods": "The three methods agree on the sign. They span 0.03 eV, or 8% of their mean size.", "parts_in_r²SCAN_eV": {"initial_state": -0.02, "screening": -0.33}, "alignment_and_images_included_in_r²SCAN_eV": -0.43, "reference_sites_in_r²SCAN": [{"share": 0.5, "neighbours": "4 Zr at 2.15 to 2.27 Å", "Bader_charge_e": -1.36, "shift_from_the_mean_eV": 0.22}, {"is_this_atom's": true, "share": 0.5, "neighbours": "3 Zr at 2.05 to 2.16 Å", "Bader_charge_e": -1.3, "shift_from_the_mean_eV": -0.22}]}], "structure_in_r²SCAN": {"shape": "One Ge lies 0.33 Å from a 7-fold site of Zr, with 3 O at 1.92 to 2.02 Å. One Ti lies on a 7-fold site of Zr, with 7 O at 1.85 to 2.37 Å. Those two atoms are 3.67 Å apart.", "largest_force_eV_per_Å": 0.03, "triplet_above_the_closed_shell_at_this_structure_and_k_point_eV": 1.94, "nearest_and_most_shifted_atoms": {"columns": "atom, x, y and z (Å from the defect's middle), Bader charge (e), and initial-state shift (eV; Ge 2p, O 1s, Ti 2p and Zr 3d) from its own site in the perfect crystal, or for one of the defect's own atoms from its reference", "rows": ["Ge1 1.255 1.307 -0.276 +1.45 -2.00", "Ti2 -1.255 -1.306 0.276 +2.29 -0.64", "O3 0.238 -0.238 0.532 -1.20 -0.02", "O4 -0.216 -2.716 -0.448 -1.25 +0.01", "O5 -0.302 2.404 -0.491 -1.31 -0.14", "O6 0.770 0.649 -2.105 -1.31 -0.18", "O7 -0.594 -1.935 2.090 -1.26 -0.19", "O8 -2.870 -2.342 1.181 -1.34 -0.31", "O9 -2.005 0.134 -1.124 -1.34 -0.36", "O10 -2.436 0.307 1.473 -1.34 -0.38", "O11 -2.509 -2.357 -1.434 -1.34 -0.42", "O12 2.333 2.980 1.378 -1.31 -0.74", "O13 2.782 3.027 -1.477 -1.31 -0.57", "O14 3.321 0.102 -1.338 -1.32 -0.77", "O15 2.806 0.158 1.611 -1.32 -0.74", "Zr16 -0.942 1.783 -2.409 +2.64 -0.29", "Zr17 4.209 1.777 -2.382 +2.67 -0.38", "O18 4.680 3.211 2.107 -1.30 -0.42"]}, "references": {"Ge_Zr(0)": "One Ge lies on a 7-fold site of Zr, with 6 O at 1.86 to 2.18 Å.", "Ti_Zr(0)": "One Ti lies on a 7-fold site of Zr, with 7 O at 1.88 to 2.33 Å."}, "primitive_cell_Å": ["5.1534 0.0000 -0.0098", "0.0000 5.2249 0.0000", "-0.8617 0.0000 5.2606"], "supercell_matrix": [[-1, -2, -1], [1, -2, 1], [-2, 1, 1]], "nearest_image_Å": 12.5}, "run_times": ["r²SCAN relaxation in VASP, with core levels and a triplet's single point, 3 runs (144 atoms): 1,345 to 1,751 s each on 16 vCPUs (AMD EPYC, Intel Xeon).", "r²SCAN relaxation of the perfect cell in VASP, with core levels (144 atoms): 244 s on 16 vCPUs (Intel Xeon).", "r²SCAN single point in VASP, and its Bader charges in critic2, 4 runs (144 atoms): 326 to 533 s each on 16 vCPUs (AMD EPYC, Intel Xeon).", "r²SCAN single points without a core hole and with each, in VASP, from a semilocal warm-up, 4 runs (144 atoms): 432 to 1,690 s each on 16 vCPUs (AMD EPYC, Intel Xeon).", "HSE06 single point without a core hole, in VASP, from a semilocal warm-up, 4 runs (144 atoms): 681 to 1,150 s each on 16 vCPUs (AMD EPYC, Intel Xeon).", "HSE06 single point with a core hole, in VASP, from a semilocal warm-up, 7 runs (144 atoms): 877 to 20,779 s each on 16 vCPUs (AMD EPYC, Intel Xeon).", "PBEsol single points without a core hole and with each, in VASP, from a semilocal warm-up, 4 runs (144 atoms): 281 to 982 s each on 16 vCPUs (AMD EPYC, Intel Xeon).", "PBEsol single point without a core hole, in VASP, from a semilocal warm-up (144 atoms): 203 s on 16 vCPUs (AMD EPYC)."]}